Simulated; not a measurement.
{"formula": "Zn3Al2", "space_group": "R-3m", "property": "electric field gradients and quadrupole couplings", "method": {"name": "r²SCAN", "program": "dft", "known_error": "In our tests on 74 crystals, 83 quadrupole couplings of various elements lay typically 10% from the measured ones, and within 25% four times in five, though small ones can be far off."}, "notes": ["The gradients are for atoms at rest. Vzz is the tensor's principal value of largest size. A coupling is the size of eQVzz/h, for the isotope's tabulated quadrupole moment Q (Stone, IAEA, INDC(NDS)-0833, 2021). A site's number counts its element's sites in the structure's order."], "caution": "Some of these results are doubtful; see the notes after them.", "values": {"sites": {"Zn1": {"Vzz_1e21_V_per_m2": -3.53, "asymmetry": 0.0, "isotope": "67Zn", "quadrupole_coupling_size_MHz": 10.4, "highest_NQR_line_MHz": 3.12}, "Zn2": {"Vzz_1e21_V_per_m2": -2.83, "asymmetry": 0.0, "isotope": "67Zn", "quadrupole_coupling_size_MHz": 8.36, "highest_NQR_line_MHz": 2.51}, "Al": {"Vzz_1e21_V_per_m2": -0.31, "asymmetry": 0.0, "Vzz_axis": "along c", "isotope": "27Al", "quadrupole_coupling_size_MHz": 1.11, "highest_NQR_line_MHz": 0.333}}}, "structure": {"cell": {"a": 2.852, "c": 32.15}, "sites": [["Zn", "3a", 0, 0, 0], ["Zn", "6c", 0, 0, 0.199], ["Al", "6c", 0, 0, 0.4003]], "relaxed_in": "r²SCAN", "starting_structure": "a calculated one from the Alexandria database"}, "ground_state": {"method": "r²SCAN", "program": "dft", "energy_above_hull_meV_per_atom": 28, "magnetic_order": "none"}, "notes_on_the_results": {"notes": ["At Al, a coarser mesh of k-points changes the gradient by 16%.", "By Löwdin's projections, Al's p orbital along the axis of Vzz holds 1.11 electrons, and the two across it 0.78 each on average. These counts move charge from anions to cations, so they compare only between sites with like neighbours, and to about 0.03 electron. In our tests such counts followed large changes of a gradient, but not always those of about 10%.", "At Zn1 and Zn2, a coarser mesh of k-points may change the gradient by up to a quarter, or by 0.04 × 10²¹ V/m² where it is small."]}, "run_times": {"this_property": ["r²SCAN single point with electric field gradients (5 atoms, 5,400 k-points): 8 s on 16 vCPUs (AMD EPYC).", "r²SCAN single point with electric field gradients (5 atoms, 2,738 k-points): 9 s on 4 vCPUs (AMD EPYC).", "r²SCAN single point (5 atoms, 1,568 k-points): 7 s on 4 vCPUs (AMD EPYC).", "Together these used 3.2 vCPU-minutes."]}}